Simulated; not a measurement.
{"formula": "CaGa2Se4", "space_group": "I422", "property": "point defect", "of": {"defect": "Se on Ga's site"}, "method": {"name": "HSE06 supercell at one k-point, with the atoms held where r²SCAN+rVV10 left them after a search in PBEsol, and corrected for its size", "program": "VASP 6.6.1, with our DFT code for the band gap and the permittivities, and pydefect 0.10.1 for the correction", "known_error": "This sort of defect wasn't checked systematically, but donors' levels deeper than 0.1 eV were 0.3 eV from measured ones on average, and anion vacancies' 0.5 eV; it binds localised holes less deeply than our study in r²SCAN, by up to 2 eV in the widest gaps."}, "notes": ["Charges from +3 to −3 were calculated, in a supercell of 56 atoms whose images lie 12.3 Å apart. There, at one mean-value k-point, away from Γ, VASP relaxed 29 defect structures with PBEsol, and then, with r²SCAN+rVV10, the best at each charge that the defect held. A relaxation stops, often at its first step in the second functional, once it is predicted to gain under 4 meV more in the first or 8 meV in the second, and that gain is counted. One that runs out of steps may have up to 50 meV left. The size correction (after Kumagai and Oba) uses a static permittivity of 11.6 to 18.2 by axis.", "Only the nearest neighbours are listed, so longer bonds may be left out.", "The remaining notes are on the crystal's structure and ground state.", "The gap in r²SCAN+rVV10 is typically 20 to 30% too narrow, by our tests."], "caution": "Some of these results are doubtful; see the notes after them.", "structure": {"cell": {"a": 7.487, "c": 6.196}, "sites": [["Ca", "2a", 0, 0, 0], ["Ga", "4c", 0, 0.5, 0], ["Se", "8j", 0.1749, 0.6749, 0.25]], "relaxed_in": "r²SCAN+rVV10", "starting_structure": "a calculated one from the Alexandria database"}, "values": {"host_band_gap_eV": 2.63, "stable_charges": [3, 1, 0, -1, -3], "further_charges_may_be_stable": true, "transition_levels": [{"charges": "+3/+1", "above_valence_band_eV": 0.23, "below_conduction_band_eV": 2.39}, {"charges": "+1/0", "above_valence_band_eV": 1.14, "below_conduction_band_eV": 1.49}, {"charges": "0/-1", "above_valence_band_eV": 1.3, "below_conduction_band_eV": 1.33}, {"charges": "-1/-3", "above_valence_band_eV": 1.99, "below_conduction_band_eV": 0.64}]}, "ground_state": {"method": "r²SCAN+rVV10", "program": "our DFT code", "energy_above_hull_meV_per_atom": 34, "magnetic_order": "none"}, "notes_on_the_results": {"notes": ["VASP then ran HSE06 on eight of the defect's structures and on the perfect cell, with the atoms held. Those are the states that were stable in r²SCAN or might become so, and the hybrid hasn't tested any other charge. The valence-band top is the perfect cell's highest level, moved by r²SCAN's step from its k-point to the true top, and the gap of 2.6 eV is HSE06's by our DFT code.", "As the Fermi level rises through the gap, the defect's charge goes from +3 to +1, then 0, then −1, then −3. (+3/+1) lies 0.23 eV above the valence-band top and 2.39 eV below the conduction-band bottom. It takes more than one electron at once, but there the charge +2 lies 0.09 eV higher, so near that a negative U isn't shown. (+1/0) lies 1.14 eV above the valence-band top and 1.49 eV below the conduction-band bottom. (0/−1) lies 1.30 eV above the valence-band top and 1.33 eV below the conduction-band bottom. (−1/−3) lies 1.99 eV above the valence-band top and 0.64 eV below the conduction-band bottom. It takes more than one electron at once (negative U), and there the charge −2 lies 0.13 eV higher.", "Counting from the valence-band top, the study from r²SCAN+rVV10's energies, in the same gap, has (+3/+2) at 0.02 eV; (+2/+1) at 0.03 eV; (+1/0) unsettled at 0.95 eV; (0/−1) at 1.45 eV; (−1/−3) at 1.90 eV. That study's energy at a charge of 0 isn't plain r²SCAN's, whose self-interaction tends to spread a carrier. The trapped hole's energy is taken from its orbital, as calculated in the same structure without that carrier.", "At a charge of +3, it has 3 Se at 2.39 to 2.55 Å, where Ga had 4 Se at 2.41 Å (of which 1 Se is now 3.01 Å away), and two Se have formed a bond of 2.43 Å. At a charge of +1, it has 4 Se at 2.53 to 2.56 Å, where Ga had 4 Se at 2.41 Å. At a charge of 0, with one unpaired electron and 72% of the atoms' spin on two Se, it has 4 Se at 2.47 to 2.95 Å, where Ga had 4 Se at 2.41 Å, and lies 0.4 Å off the site. At a charge of −1, it has 3 Se at 2.41 to 2.76 Å, where Ga had 4 Se at 2.41 Å (of which 1 Se is now 3.27 Å away), and lies 0.7 Å off the site. At a charge of −3, it has 2 Se at 2.58 Å, where Ga had 4 Se at 2.41 Å (of which 2 Se are now 3.72 Å away), and lies 1.5 Å off the site, and 2 Ca atoms have moved 0.9 to 1.0 Å towards the defect's site.", "With self-interaction taken out, the study in r²SCAN traps a hole 1.45 eV from the valence-band top, at a charge of 0. Methods can differ by half an eV or more on such a carrier, even on one structure.", "That near the valence-band top, and at so high a charge, (+3/+1) may not lie in the gap at all, given the error of the correction for the cell's size.", "The charge 0 is stable by only 0.08 eV, which is within this method's error, so it may not be stable at all. HSE06 often makes so wide a gap too narrow, by a few tenths of an eV or, in the widest, by over 2 eV, so levels may lie further from one edge or both than is given, and one just inside the true gap may be missed.", "The remaining notes are on the crystal's structure and ground state.", "The crystal lies 34 meV per atom above another structure of this formula, a measured one (COD 1537523) in space group Fddd."]}, "run_times": {"this_property": ["Our DFT code, r²SCAN single point, 2 runs (7 atoms): 6 s (45 k-points) and 11 s (6×6×6 k-mesh) on 4 vCPUs (AMD EPYC).", "Our DFT code, r²SCAN single point with band energies, 4 runs (7 atoms): from 4 s (5×5×5 k-mesh, bands at 4 k-points) to 14 s (45 k-points, bands at 61 k-points) on 4 vCPUs (AMD EPYC), summing to 35 s.", "Our DFT code, HSE06 single point with band energies (7 atoms, 45 k-points, bands at 6 k-points): 69 s on 16 vCPUs (Intel Xeon).", "Our DFT code, r²SCAN DFPT Γ-point phonons, permittivity and Born charges with their ground state (7 atoms, 5×5×5 k-mesh, further k-points of its own for the field's response): 53 s on 16 vCPUs (Intel Xeon).", "pydefect, finite-size charge corrections, 45 runs: 2 to 4 s each on 4 vCPUs, summing to 1.9 min.", "Its runs, timed or not, include those on the perfect crystal, and the semilocal search for the defect's structures."]}}